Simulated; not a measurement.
{"formula": "LaY(PO4)2", "space_group": "P-3m1", "property": "relaxed structure and formation energy", "method": {"name": "r²SCAN", "program": "dft", "known_error": "On oxides and halides in our tests, it missed measured formation enthalpies by 0.07 eV per atom and volumes by 1% on average. Its competing phases and elements may have used any of our builds. Put on one zero, their energies agreed within 0.13 meV per atom in nine of ten, but about one magnetic run in fifty ended in another state."}, "notes": ["A learned potential took the relaxation's first steps, and DFT finished it. No distortion of lower symmetry was looked for, except any that an order of spins or orbitals brings, so the crystal may be unstable against one.", "The hull is built from a list of measured and predicted phases of these elements, in the same method. Most of those were relaxed by a learned potential and then loosely by DFT, which in a few left the potential's cell as it was.", "In our tests the cohesive energies of 22 transition metals missed by 0.4 eV per atom on average, and a compound carries its elements' errors in proportion.", "A label such as O1 counts that element's sites, in the structure's order.", "Our list of phases has no other structure of this formula, so none was compared.", "The gap in r²SCAN is typically 20 to 30% too narrow, by our tests."], "values": {"formation_energy_eV_per_atom": -3.189, "energy_above_hull_meV_per_atom": 111, "cohesive_energy_eV_per_atom": 6.32, "band_gap_eV": 4.66, "gap_is_direct": false, "least_direct_gap_eV": 4.68, "density_g_per_cm3": 4.03, "volume_Å3_per_atom": 14.34, "magnetic_order": "none", "dimensions_of_bonding": 3, "is_polar": false, "nearest_neighbours_Å": {"P–O": 1.52, "Y–O": 2.23, "La–O": 2.58}, "neighbours": {"La": "12 O (6 at 2.58 and 6 at 3.03 Å)", "Y": "6 O at 2.23 Å [YO₆ octahedron, angles 76 to 104°]", "P": "4 O (1 at 1.52 and 3 at 1.54 Å)", "O1": "1 P at 1.52 Å and 3 La at 3.03 Å", "O2": "1 P at 1.54 Å, 1 Y at 2.23 Å and 1 La at 2.58 Å"}, "shortest_distances_of_other_pairs_Å": {"La–P": 3.39, "La–Y": 3.61}, "lowest_mixture_of_other_formulas": [{"formula": "LaPO4", "space_group": "P2_1/c", "share_of_atoms": 0.5, "formation_energy_eV_per_atom": -3.298, "structure_is_from": "the Materials Project"}, {"formula": "YPO4", "space_group": "I4_1/amd", "share_of_atoms": 0.5, "formation_energy_eV_per_atom": -3.301, "structure_is_from": "the Materials Project"}], "energy_above_that_mixture_meV_per_atom": 111}, "structure": {"cell": {"a": 5.247, "c": 7.218}, "sites": [["La", "1a", 0, 0, 0], ["Y", "1b", 0, 0, 0.5], ["P", "2d", "1/3", "2/3", 0.2096], ["O", "2d", "1/3", "2/3", 0.9989], ["O", "6i", 0.1741, 0.8259, 0.2825]], "relaxed_in": "r²SCAN", "before_relaxation": {"source": "a calculated one from the Alexandria database", "space_group": "P-3m1", "cell": {"a": 5.29, "c": 7.268}, "sites": [["La", "1a", 0, 0, 0], ["Y", "1b", 0, 0, 0.5], ["P", "2d", "1/3", "2/3", 0.209], ["O", "2d", "1/3", "2/3", 0.9985], ["O", "6i", 0.174, 0.826, 0.2823]]}}, "notes_on_the_results": {"notes": ["Through its 12 O, La shares faces with 2 Y, and edges with 6 La and 6 P. Through its 6 O, Y shares faces with 2 La, and corners with 6 P. Through its 4 O, P shares edges with 3 La, and corners with 3 Y.", "The formation energy is relative to double hcp La, hcp Y (ferromagnetic in r²SCAN, unlike the real metal; the moments lower that metal by about 40 meV per Y atom), black P (measured enthalpies usually start from red P or else from white P, which lies higher) and O₂ molecules.", "No moments survive from a start with parallel spins.", "The band gap is indirect, from Γ to A. The least direct gap lies at A."]}, "run_times": {"relaxation_and_ground_state": ["The learned potential PET-MAD, first guess at the structure, which DFT may not use (12 atoms): 13 s on 4 vCPUs (AMD EPYC).", "r²SCAN single point, 2 runs (12 atoms): 10 s (72 k-points, spin-polarised) and 11 s (240 k-points) on 4 vCPUs (AMD EPYC).", "r²SCAN relaxation (12 atoms, 72 k-points, 6 steps): 12 s on 4 vCPUs (AMD EPYC).", "r²SCAN single point with band energies, 2 runs (12 atoms, 72 k-points): 7 s (bands at 8 k-points) and 11 s (bands at 61 k-points) on 4 vCPUs (AMD EPYC).", "Together these used 4.3 vCPU-minutes."]}}